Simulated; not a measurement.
{"formula": "Ba8HfTi7O24", "space_group": "I4mm", "property": "large polarons", "method": {"name": "r²SCAN, by Fröhlich's model and Feynman's solution of it, from the band masses, the Born charges and the vibrations at Γ", "program": "dft", "known_error": "In our tests on six simple semiconductors and halides, the electrons' coupling lay within 20% of the value that follows from measurements in five (listed by Devreese, arXiv:cond-mat/0004497) and was half of it in CuCl (whose measured phonon we took from memory), and holes, edges of d or f bands and compounds of Pb, Bi or Po weren't tested."}, "notes": ["But for a few atoms, the crystal's cell is nearly 8 copies of a smaller one. The smaller cell's bands and phonon branches are folded into this one's zone, so a gap may be direct, or a state or mode lie at Γ, only by that folding.", "The values leave out spin–orbit coupling.", "The remaining notes are on the crystal's structure and ground state.", "The gap in r²SCAN is typically 20 to 30% too narrow, by our tests."], "caution": "Some of these results are doubtful; see the notes after them.", "values": {"electron_frohlich_coupling": null, "electron_polaron_binding_meV": null, "electron_polaron_mass_m_e": null, "hole_frohlich_coupling": null, "hole_polaron_binding_meV": null, "hole_polaron_mass_m_e": null, "mean_longitudinal_polar_phonon_meV": null}, "structure": {"cell": {"a": 8.004, "c": 16.408}, "sites": [["Ba", "8c", 0.2456, 0.2456, 0], ["Ba", "8c", 0.2483, 0.2483, 0.2525], ["Hf", "2a", 0, 0, 0.6262], ["Ti", "2a", 0, 0, 0.1311], ["Ti", "2a", 0, 0, 0.3797], ["Ti", "2a", 0, 0, 0.877], ["Ti", "4b", 0, 0.5, 0.1319], ["Ti", "4b", 0, 0.5, 0.3809], ["O", "2a", 0, 0, 0.2435], ["O", "2a", 0, 0, 0.4927], ["O", "2a", 0, 0, 0.7496], ["O", "2a", 0, 0, 0.9913], ["O", "4b", 0, 0.5, 0.2432], ["O", "4b", 0, 0.5, 0.4914], ["O", "8d", 0.2488, 0, 0.3715], ["O", "8d", 0.2488, 0, 0.1221], ["O", "8d", 0.2513, 0, 0.8718], ["O", "8d", 0.2582, 0, 0.6202]], "relaxed_in": "r²SCAN", "starting_structure": "an ordered model of a disordered alloy, made by putting other elements into a structure from the Materials Project or the Crystallography Open Database and relaxing it with the learned potential PET-OMat"}, "ground_state": {"method": "r²SCAN", "program": "dft", "energy_above_hull_meV_per_atom": 6, "magnetic_order": "none"}, "notes_on_the_results": {"notes": ["A vibration at Γ is imaginary, at 179i cm⁻¹, so the crystal would distort. That vibration's kinetic energy is 52% Ti and 48% O. The model can't be solved with that vibration. ε∞, which doesn't depend on the vibrations, is 5.36."]}, "run_times": {"this_property": ["r²SCAN DFPT Γ-point phonons, permittivity and Born charges with their ground state (40 atoms, 32 k-points, 32-point k-mesh for the density and further k-points of its own for the field's response): 4.1 min on 16 vCPUs (AMD EPYC).", "r²SCAN single point with band energies (40 atoms, 16 k-points, bands at 49 k-points): 33 s on 16 vCPUs (AMD EPYC).", "Together these used 74 vCPU-minutes."]}}